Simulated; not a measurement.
{"formula": "Zr3Ti3Ge2Si", "space_group": "P-62m", "property": "optical response and colour of a metal", "method": {"name": "r²SCAN", "program": "dft", "known_error": "In our tests on 21 metals, its reflectance near 633 nm missed the measured one by 4 percentage points in the median, but by 19 to 28 in copper, TiN and AuAl₂, and in an earlier test by 38 in VN."}, "notes": ["The spectrum is that of independent particles, without local fields or spin–orbit coupling. The free electrons' damping isn't calculated, but taken as 0.1 eV. The transitions between bands are smeared by 0.1 eV, and their lifetimes, which would smooth peaks and dips, are left out.", "A reflectance is a flat surface's at normal incidence, and the colour is that of its mirror reflection in daylight. They and ε are means over polarisations. The film is free-standing and has that mean ε, and the sunlight is AM1.5G. The sphere is far smaller than the wavelength, and a value for a range is a mean over photon energy. The dip is the lowest clear local minimum from 390 to 750 nm, and its place is only rough.", "The lowest plasmon is taken as the first energy at which ε₁ rises through zero with an ε₂ under 2, or under 5 if that zero is sharp. The strongest peak of energy loss can lie far higher. Over 8 eV ε₁ often grazes zero, so the plasmon can be many eV wide, and another zero could have counted. Its energy hasn't been tested against measurement."], "structure": {"cell": {"a": 7.048, "c": 3.754}, "sites": [["Zr", "3f", 0.4037, 0, 0], ["Ti", "3g", 0.7579, 0, 0.5], ["Ge", "2d", "1/3", "2/3", 0.5], ["Si", "1a", 0, 0, 0]], "relaxed_in": "r²SCAN", "starting_structure": "a calculated one from the Open Quantum Materials Database"}, "values": {"unscreened_plasma_energy_of_free_electrons_eV": 2.42, "least_unscreened_plasma_energy_over_polarisations_eV": 1.82, "polarisation_of_plasmon_and_onset": "along c", "lowest_plasmon_eV": 17.73, "interband_onset_eV": null, "reflectance_percent": {"450 nm": 40, "550 nm": 50, "633 nm": 57, "650 nm": 58}, "permittivity_at_633_nm": {"ε1": -3.3, "ε2": 20}, "dip_in_reflectance": {"wavelength_nm": 480, "reflectance_percent": 39}, "interband_ε2": {"0.5 eV": 46, "0.75 eV": 34, "1 eV": 29, "1.25 eV": 29, "1.5 eV": 39, "2 eV": 18, "3 eV": 17, "5 eV": 8.9}, "plasmonic_quality_−ε1/ε2_at_633_nm": 0.17, "colour_CIELAB": {"L*": 76, "a*": 4, "b*": 10, "C*": 11}, "sunlight_absorbed_by_an_opaque_piece_percent": 46, "daylight_through_a_10_nm_film_percent": 30, "width_of_hyperbolic_range_eV": 0.0, "absorption_of_a_small_sphere_in_water_um2_per_um3": {"400 to 700 nm": 15, "700 to 1350 nm": 3.8}, "mean_interband_ε2_from_800_to_2500_nm": 33}, "ground_state": {"method": "r²SCAN", "program": "dft", "energy_above_hull_meV_per_atom": 0, "magnetic_order": "none"}, "notes_on_the_results": {"notes": ["The free electrons' plasma energy is 2.42 eV (1.8 across c and 3.3 along c). The plasmon is given for light polarised along c, where the crystal conducts best. That polarisation's ε₁ first rises through zero at 0.69 eV, but with an ε₂ of 19 that is too damped to count as a plasmon. The lowest zero that is sharp, or has little loss, is the plasmon at 17.73 eV.", "Up to 8 eV, the mean ε₂ of the transitions between bands has local peaks of 39 at 1.5 eV, 16 at 3.0 eV and 9.8 at 6.4 eV. For light polarised along c, the ε₂ of the transitions between bands is already over 1 at 0.3 eV, the lowest energy that is looked at, so no onset is given. A clear window, in which it stays under 1 just above the plasmon, is looked for only where the plasmon lies under 5 eV.", "At 633 nm, by axis, ε is −5.6 + 19i across c and 1.5 + 20i along c. Depending on the polarisation, it reflects 59% across c and 53% along c, a contrast of 6 points.", "Between 0.5 and 5 eV, a small sphere of it in water absorbs with its most prominent peak at 2.45 eV, where its cross-section for each volume is 20 μm² per μm³ and ε is 1.4 + 10i for the polarisation that absorbs most. By 5 eV that cross-section has risen further, to 51. The sphere's plasmon needs ε₁ near −3.5 and a small ε₂.", "From 4.62 eV to 5.47 eV, ε₁ is negative for one polarisation and positive for another, and that is the widest of several such stretches. But to count as hyperbolic it has to be larger in size than ε₂ in both, and no such range is 0.05 eV wide. Within that stretch it comes nearest at 4.88 eV, where ε is 1.4 + 8.4i across c and −2.7 + 9.7i along c."]}, "run_times": {"this_property": ["r²SCAN single point with independent-particle optics (9 atoms, 432 k-points, 78 empty bands): 22 min on 4 vCPUs (AMD EPYC)."]}}